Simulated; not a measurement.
{"title": "A matched pair for the selective deposition of Ru: Ru(EtCp)₂, with BuPO₃H₂ as the inhibitor, on Ru(0001) and on Al₂O₃", "precursor": "Ru(EtCp)₂ [bis(ethylcyclopentadienyl)ruthenium]", "inhibitor": "BuPO₃H₂ [butylphosphonic acid]", "co-reactant": "H₂ [hydrogen]", "series": ["Selective deposition: Ru(EtCp)₂ [bis(ethylcyclopentadienyl)ruthenium], after each inhibitor, on two surfaces. The first is bare Ru(0001), and the second is amorphous Al₂O₃ with 7.2 OH per nm²", "Selective deposition: Ru(EtCp)₂ [bis(ethylcyclopentadienyl)ruthenium], after BuPO₃H₂ [butylphosphonic acid], on two surfaces. The first is bare Ru(0001), and the second is each member in turn"], "method": "Plane-wave PAW DFT, on periodic slabs. Learned potentials quenched any glass and proposed the poses and paths, and r²SCAN+rVV10 refined the lowest, so it gives the structures, bond lengths and charges. The other functionals' energies are single points on those structures, with hybrids only where the slab has a gap. A lower pose or path may exist, and only a few sorts of first reaction were searched. On a layer those were up to three sorts at what is left of the surface, and one attack on the inhibitor.", "known_errors": "Such calculations failed our test of whether they predict a measured selectivity. A kinetic rule, which we fixed beforehand, turned their energies into a call of growth on one surface, on the other, or with no selectivity. It was right for 22 of 50 published cases (44%), where always saying “no selectivity” is right for 25. Of the 25 selective cases it got 6 and had 3 backwards, and it called 9 of the other 25 selective. Where all the functionals agreed it was right for 19 of 38. On 24 further cases it got 11, as does that same guess. This tests the slabs, the energies and that rule together, and says nothing of any one energy's accuracy. The simpler comparisons of rates that are given here weren't tested themselves, and neither they nor the methods' agreement should be read as a forecast of whether or where a film grows. Each surface is one small, ideal patch, which is taken to stay as it is. A rate is that of the most reactive site that was found, however scarce, so a face with few such sites can seem as reactive as one with many. Steps, grain boundaries, dirt, later reactions, the precursor's decomposition in the gas and the growth of nuclei are left out, so a ratio of first steps' rates isn't a film's selectivity. This method's transition states missed our check against measurements: r²SCAN+rVV10 put 18 of 19, mostly of small molecules on silicon and metals, lower against the gas than experiments do, and was off by 0.38 eV on average (76% of their mean size, or 3.7 decades in a rate at 250 °C), and rev-vdW-DF2 by 0.30 eV (59%). A second check judged r²SCAN+rVV10's mean errors by pass marks that we fixed beforehand. Its measurements are mostly of small molecules, and its desorptions mostly of weakly bound ones, near 200 K. The 55 free-energy barriers to desorption from metals were 22% off, mostly too high, which passes, but is no better than guessing one value for all (rev-vdW-DF2 was 30% off, mostly too low, and misses). Without Au and Ag r²SCAN+rVV10's error is 32%, which would miss. The 31 on bare oxides and graphite were 18% off, which passes (rev-vdW-DF2 was 29% off, and misses). The 20 prefactors of desorption were 1.5 decades off, mostly too high, which only just passes, but is no better than guessing one value for all. The 16 free-energy barriers to a first reaction on metals were 26% off, mostly too low, which misses (rev-vdW-DF2 was 26% off, mostly too low, and misses). The 14 free-energy barriers to a layer's decomposition on metals were 51% off, mostly too high, which misses, and is no better than guessing one value for all (rev-vdW-DF2 was 50% off, and misses). The worst was four times too high, in a perfect layer that left its fragments no free site, and 3 more layers gave no value. The 10 chances that a precursor reacts at a collision were 4.2 decades off, too high in 8, which misses, and is no better than guessing one value for all (rev-vdW-DF2 was 4.0 decades off, too high in 8, and misses). About half of those references are our estimates from the dose that saturates a face, whereas the calculation is for its best site. The 12 chances that H₂ or CH₄ reacts at a collision with a metal were 1.6 decades off, too high in 12, which passes (rev-vdW-DF2 was 1.0 decades off, too high in 10, and passes). The 43 full layers' densities were 27% off, which misses. On metals the outcome was right for 42 of 43 molecules that react on heating, and 18 of 27 that leave whole, which misses. Another 5 of its slowest cases hadn't ended. No rate was checked for a precursor of Mo, Ru or Hf, on a native oxide, or for any precursor on a layer. The Al₂O₃ slab isn't in its lowest form. The values here count from the slab as it was prepared, unless they say otherwise.", "definitions": "Energies are electronic ones, in eV, with no zero-point term. A binding energy, a top and a reaction energy count from the surface and the molecule apart, and are negative where they lie lower. A reaction's top is its highest saddle, or what stands in for one, and its products may lie higher still. Its barrier is that top above the whole molecule's bound state, as it's given. No barrier was searched between that state and the gas or a path's start, so the desorption barrier is taken as the binding's size. A reaction's values are those of the site where its path was followed, and its product may lie lower at another. A table of the fastest reaction's rates takes each method's own fastest at each temperature. But on a layer each reaction's way in from the gas was followed too, and gives the top where it's the harder step. A layer's loss counts from the intact layer, with any co-reactant apart. It's that of one of the better-held molecules, so a weaker one may go sooner, and the last ones later. A method that has no value for it is given r²SCAN+rVV10's in the fates. Those and the uptakes are a freshly dosed layer's, before any co-reactant. A star marks what is bound to the surface, and ·H a molecule or ligand that has taken up a hydrogen.", "rates": {"about": "Rates are by transition-state theory, from each named method's energies on r²SCAN+rVV10's structures, with a value for each temperature. The spread is the range of the methods' logarithms. rev-vdW-DF2 and optB88-vdW are close kin, so their agreement shows little. Gases are ideal, with their translation, rigid rotation, symmetry number and spin. Calculated vibrations are r²SCAN+rVV10's harmonic ones, of the whole molecule and of the surface's light atoms that it engages. A small imaginary one counts as real, and any under 50 cm⁻¹ is raised to that. Estimated vibrations come from a rule of ours, which turns a gas's rigid motions into soft vibrations and is fitted to calculated ones, so their prefactors are only typical ones. On 919 calculated states, most of them outside that fit, it misses the free energy's thermal part by 12% on average (about 13-fold in a rate at 280 °C), and by far more with bulky ligands, so it's shifted to match a like calculated state where there is one. For a bulky precursor that is bonded or reacting on an insulator's layer, that shift instead comes from fits of ours to how tightly its structure is held, made on about 4,000 calculated states. With each face left out in turn, they miss those states' thermal part by 5% on average (about threefold in a rate at 250 °C). They're less sure in the most crowded states, and at a top that is no saddle. On a conductor's layer the same fits are used, and are less sure, since they were made on insulators. They're corrected there by half of their mean miss on the clean face, for that precursor or else for others. Every site is taken to cover 0.2 nm², to match the calculated one, to ignore its neighbours and to trap each molecule that strikes it while it's empty. Desorption follows from that by detailed balance. “At once” marks a constant over kT/h, about 10¹³ s⁻¹, where this theory fails and no spread is given. A reaction's rate is how fast an unreacted site is converted for good, if that were its only reaction. A product can fall back until its by-product leaves, or until a further step uses it up, which is assumed to take a second. Only the time that a site spends unreacted is counted, so a rate can exceed that step's. A layer's group that leaves as a molecule counts as lost only once it's in the gas. An H atom that splits off an arriving molecule on a metal is assumed not to return. The rate includes the wait for a molecule, so it can't exceed the collisions, and methods that all reach that limit may still differ on the barrier. Tunnelling, other conformers and a weakly bound molecule's free gliding are left out, so the spread isn't the whole error. These are single steps on an ideal face, and not rates of growth.", "celsius": [150, 250, 350], "pressures_Pa": {"precursor": 10, "inhibitor": 100, "co-reactant": 100}}, "surfaces": {"Ru(0001)": {"is": "bare Ru(0001)", "work_function_eV": {"r²SCAN+rVV10": 5.15}}, "Al₂O₃": {"is": "amorphous Al₂O₃ with 7.2 OH per nm²", "note": "This is one patch of 1.1 nm² of one glass, whose sites differ from each other and from other patches'.", "slab's_band_edges_from_the_vacuum_eV": {"r²SCAN+rVV10": {"highest_filled": -6.72, "lowest_empty": -2.14}, "HSE06-D3(BJ)": {"highest_filled": -7.6, "lowest_empty": -1.92}}}}, "precursor_on_the_clean_surfaces": {"Ru(0001)": {"cell": "1.01 nm², 64 atoms before the gas, 3×3 k-points and 510 eV", "doubts": ["Some of these results are doubtful; see the notes after them."], "whole_molecule": {"held_by": "3 bonds between its Ru and the face's Ru and 5 bonds between its C and the face's Ru", "shortest_distances_Å": {"its Ru to the face's Ru": 2.56, "its C to the face's Ru": 2.14}, "its_most_stretched_bond": "Ru–C, by 114%", "bader_charge_of_the_bound_molecule_e": -0.38, "binding_energy_eV": {"r²SCAN+rVV10": -3.15, "rev-vdW-DF2": -2.7, "optB88-vdW": -2.62, "spread": "0.53 eV (17%)"}, "vibrations": "calculated", "desorption": {"log10_prefactor_per_second_at_250_C": 18.1, "log10_rate_constant_per_second": {"r²SCAN+rVV10": [-20.3, -13.0, -8.0], "rev-vdW-DF2": [-15.0, -8.6, -4.3], "optB88-vdW": [-14.0, -7.9, -3.7], "spread": [6.3, 5.1, 4.3]}}}, "fastest_reaction_by_r²SCAN+rVV10_at_250_C": {"equation": "Ru(EtCp)₂ → C₁₄H₁₇Ru* + H*, by C–H scission", "doubts": ["Its top is the highest structure on the lowest way through all that DFT's search calculated, and may be no true saddle.", "Some of these results are doubtful; see the notes after them."], "sort": "scission of one of its C–H bonds", "lengths_at_its_top_Å": {"C–H, parting": 1.44}, "bader_charge_of_the_gas's_atoms_at_its_end_e": -0.59, "reaction_energy_eV": {"r²SCAN+rVV10": -3.94, "rev-vdW-DF2": -3.44, "optB88-vdW": -3.31, "spread": "0.63 eV (16%)"}, "vibrations": "calculated", "log10_prefactor_per_second_at_250_C": 13.0, "notes_on_the_results": {"doubts": ["An approximate top stands in for its transition state, so its rate is rough.", "On its path the molecule comes near its periodic image, so the values include that contact."]}}, "other_reactions": [{"equation": "Ru(EtCp)₂ → Ru(EtCp)* + EtCp*", "no_result": "DFT followed it, but its top, its product or its rate was unsound, so its values are left out. As calculated it wasn't clearly faster than those that are given, though it might be."}], "notes_on_the_results": {"doubts": ["The bound molecule comes within 2.3 Å of its periodic image, so its energy includes that contact.", "The bound molecule has a bond far longer than in the gas (Ru–C, by 114%), so it's only loosely called whole. Its binding, and the barriers that count from it, are those of a molecule that has already opened or partly come apart."]}}, "Al₂O₃": {"cell": "1.11 nm², 111 atoms before the gas, 1×1 k-points and 540 eV", "doubts": ["Some of these results are doubtful; see the notes after them."], "whole_molecule": {"held_by": "no bond or hydrogen bond, going by distances", "shortest_distances_Å": {"its Ru to the face's H": 2.82}, "bader_charge_of_the_bound_molecule_e": 0.03, "binding_energy_eV": {"r²SCAN+rVV10": -1.15, "rev-vdW-DF2": -0.99, "optB88-vdW": -1.34, "HSE06-D3(BJ)": -1.28, "ωB97M-V": -1.24, "spread": "0.35 eV (30%)"}, "vibrations": "calculated", "desorption": {"log10_prefactor_per_second_at_250_C": 17.8, "log10_rate_constant_per_second": {"r²SCAN+rVV10": [5.5, 7.8, 9.4], "rev-vdW-DF2": [7.3, 9.4, 10.7], "optB88-vdW": [3.2, 6.0, 7.9], "HSE06-D3(BJ)": [3.9, 6.6, 8.4], "ωB97M-V": [4.3, 6.9, 8.7], "spread": [4.1, 3.4, 2.8]}}}, "fastest_reaction_by_r²SCAN+rVV10_at_250_C": {"equation": "O–H* + Ru(EtCp)₂ → O–Ru(EtCp)* + EtCpH", "sort": "exchange of its EtCp with the face's O–H", "lengths_at_its_top_Å": {"O–H, parting": 1.93, "H–C, forming": 1.12, "Ru–O, forming": 3.01}, "reaction_energy_with_the_by_product_in_the_gas_eV": {"r²SCAN+rVV10": 1.49, "rev-vdW-DF2": 1.57, "optB88-vdW": 1.25, "HSE06-D3(BJ)": 1.44, "ωB97M-V": 1.45, "spread": "0.32 eV (21%)"}, "desorption_barrier_of_the_by_product_eV": {"r²SCAN+rVV10": 1.17, "rev-vdW-DF2": 1.15, "optB88-vdW": 1.24, "HSE06-D3(BJ)": 0.94, "ωB97M-V": 0.93, "spread": "0.31 eV (26%)"}, "vibrations": "calculated", "log10_prefactor_per_second_at_250_C": 11.4}, "notes_on_the_results": {"doubts": ["One of the face's protons moved to, or well towards, another atom under the bound molecule. The binding includes that, and no barrier to it was searched for."]}}}, "inhibitor_on_the_clean_surfaces": {"Ru(0001)": {"cell": "1.01 nm², 64 atoms before the gas, 3×3 k-points and 540 eV", "whole_molecule": {"held_by": "1 bond between its O and the face's Ru", "shortest_distances_Å": {"its O to the face's Ru": 2.14}, "bader_charge_of_the_bound_molecule_e": -0.06, "binding_energy_eV": {"r²SCAN+rVV10": -1.78, "rev-vdW-DF2": -1.46, "optB88-vdW": -1.57, "spread": "0.32 eV (18%)"}, "vibrations": "calculated", "desorption": {"log10_prefactor_per_second_at_250_C": 18.9, "log10_rate_constant_per_second": {"r²SCAN+rVV10": [-2.1, 2.0, 4.7], "rev-vdW-DF2": [1.8, 5.1, 7.3], "optB88-vdW": [0.4, 4.0, 6.4], "spread": [3.9, 3.1, 2.6]}}}, "fastest_reaction_by_r²SCAN+rVV10_at_250_C": {"equation": "BuPO₃H₂ → O₂P(OH)Bu* + H*, by O–H scission", "sort": "scission of its O–H bond", "lengths_at_its_top_Å": {"O–H, parting": 1.25}, "bader_charge_of_the_gas's_atoms_at_its_end_e": -0.94, "reaction_energy_eV": {"r²SCAN+rVV10": -2.9, "rev-vdW-DF2": -2.42, "optB88-vdW": -2.52, "spread": "0.48 eV (17%)"}, "vibrations": "calculated", "log10_prefactor_per_second_at_250_C": 12.6}, "other_reactions": [{"equation": "BuPO₃H₂ → C₄H₁₀O₃P* + H*, by C–H scission", "doubts": ["Some of these results are doubtful; see the notes after them."], "r²SCAN+rVV10": {"reaction_energy_eV": -2.25}, "notes_on_the_results": {"doubts": ["On its path the molecule comes near its periodic image, so the values include that contact.", "Its reaction energy is that of a lower form of the product, to which no way was calculated."]}}]}, "Al₂O₃": {"cell": "1.11 nm², 111 atoms before the gas, 1×1 k-points and 540 eV", "whole_molecule": {"held_by": "1 bond between its O and the face's Al, 2 hydrogen bonds between its H and the face's O and 1 hydrogen bond between its O and the face's H", "shortest_distances_Å": {"its O to the face's Al": 1.85, "its H to the face's O": 1.35, "its O to the face's H": 1.85}, "its_most_stretched_bond": "O–H, by 15%", "bader_charge_of_the_bound_molecule_e": -0.11, "binding_energy_eV": {"r²SCAN+rVV10": -2.61, "rev-vdW-DF2": -2.4, "optB88-vdW": -2.61, "HSE06-D3(BJ)": -2.58, "ωB97M-V": -2.54, "spread": "0.21 eV (8%)"}, "vibrations": "calculated", "desorption": {"log10_prefactor_per_second_at_250_C": 22.2, "log10_rate_constant_per_second": {"r²SCAN+rVV10": [-8.7, -2.8, 1.2], "rev-vdW-DF2": [-6.1, -0.7, 3.0], "optB88-vdW": [-8.7, -2.8, 1.2], "HSE06-D3(BJ)": [-8.4, -2.5, 1.4], "ωB97M-V": [-7.9, -2.1, 1.8], "spread": [2.6, 2.1, 1.8]}}}, "fastest_reaction_by_r²SCAN+rVV10_at_250_C": {"equation": "OH* + BuPO₃H₂ → O₂P(OH)Bu* + H₂O (one of its paths)", "doubts": ["Some of these results are doubtful; see the notes after them."], "sort": "condensation of its O–H with the face's O–H group", "lengths_at_its_top_Å": {"O–H, parting": 1.71, "H–O, forming": 1.0, "Al–O, forming": 2.42}, "reaction_energy_with_the_by_product_in_the_gas_eV": {"r²SCAN+rVV10": -1.39, "rev-vdW-DF2": -1.21, "optB88-vdW": -1.38, "HSE06-D3(BJ)": -1.47, "ωB97M-V": -1.46, "spread": "0.26 eV (19%)"}, "the_same_with_the_product_settled_to_a_lower_form_which_the_rates_do_not_use_eV": {"r²SCAN+rVV10": -1.75, "rev-vdW-DF2": -1.56, "optB88-vdW": -1.75, "HSE06-D3(BJ)": -1.79, "ωB97M-V": -1.86, "spread": "0.30 eV (17%)"}, "desorption_barrier_of_the_by_product_eV": {"r²SCAN+rVV10": 1.06, "rev-vdW-DF2": 0.96, "optB88-vdW": 1.01, "HSE06-D3(BJ)": 0.94, "ωB97M-V": 1.0, "spread": "0.12 eV (11%)"}, "vibrations": "calculated", "log10_prefactor_per_second_at_250_C": 13.7, "notes_on_the_results": {"doubts": ["On its path the molecule comes near its periodic image, so the values include that contact."]}}, "other_reactions": [{"equation": "BuPO₃H₂ → O₂P(OH)Bu* + H*, by O–H scission", "doubts": ["Some of these results are doubtful; see the notes after them."], "notes_on_the_results": {"doubts": ["At 250 °C its product mostly falls back.", "Its reaction energy is that of a lower form of the product, to which no way was calculated."]}}, {"equation": "OH* + BuPO₃H₂ → O₂P(OH)Bu* + H₂O (one of its paths)", "doubts": ["Some of these results are doubtful; see the notes after them."], "r²SCAN+rVV10": {"reaction_energy_with_the_by_product_in_the_gas_eV": -0.49, "the_same_with_the_product_settled_to_a_lower_form_which_the_rates_do_not_use_eV": -1.19}, "notes_on_the_results": {"doubts": ["No barrier was found.", "Its rate has the by-product leave before the product takes its settled form, which has more bonds to the face. If the two go together, the reaction may last more readily than its rate says, by up to 6.3 decades in r²SCAN+rVV10 at 250 °C."]}}]}}, "inhibitor_layers": {"Ru(0001)": {"form": "a layer of PC₄H₁₀O₃ from BuPO₃H₂, held by O–Ru bonds (BuPO₃H₂ → PC₄H₁₀O₃* + ½ H₂)", "molecules_in_the_cell": 9, "molecules_per_nm2": 5.7, "height_Å": 8.9, "bonds_to_the_face": {"O–Ru": {"for_each_molecule": 2.3, "mean_Å": 2.16}}, "share_of_the_face_hidden_from_above": 1.0, "widest_opening_from_above_Å": 0.0, "widest_opening_with_one_missing_Å": 2.2, "energy_of_adding_the_first_eV": {"r²SCAN+rVV10": -2.27, "rev-vdW-DF2": -1.89, "optB88-vdW": -2.03, "spread": "0.38 eV (17%)"}, "loss_by_heat": {"equation": "2 PC₄H₁₀O₃* → P₂C₈H₁₈O₅* + H₂O*", "doubts": ["An acid's layer on a metal may also decompose by C–H scission, which wasn't searched, and so may go far sooner than this.", "Some of these results are doubtful; see the notes after them."], "vibrations": "calculated and estimated", "notes_on_the_results": {"doubts": ["By r²SCAN+rVV10 at 250 °C its product mostly falls back, so its rate of crossing is an upper limit on its decomposing by this path.", "Bonds other than its own changed too, and the energies include that.", "In 2 PC₄H₁₀O₃* → P₂C₈H₁₈O₅* + H₂O* nothing was followed to the gas. Its products lie where the path ended, which may be far above their lowest places. So the molecule may decompose nearly as fast as it crosses that top."]}}}}, "precursor_on_a_full_layer": {"Ru(0001)": {"not_searched": ["The clean face's reaction Ru(EtCp)₂ → Ru(EtCp)* + EtCp* wasn't searched here."], "whole_molecule": {"held_by": "no bond or hydrogen bond, going by distances", "shortest_distances_Å": {"its H to an inhibitor's H": 2.27}, "height_of_its_Ru_above_the_undisturbed_layer's_highest_heavy_atom_Å": 2.6, "bader_charge_of_the_bound_molecule_e": 0.01, "binding_energy_eV": {"r²SCAN+rVV10": -0.67, "rev-vdW-DF2": -0.6, "optB88-vdW": -0.89, "spread": "0.29 eV (43%)"}, "vibrations": "estimated", "desorption": {"log10_prefactor_per_second_at_250_C": 18.2, "log10_rate_constant_per_second": {"r²SCAN+rVV10": [10.3, 11.8, 12.8], "rev-vdW-DF2": [11.1, 12.5, "at once"], "optB88-vdW": [7.6, 9.7, 11.0], "spread": [3.5, 2.8, null]}}}, "notes_on_the_results": {"doubts": ["The search met a form of the layer that lies 0.36 eV below the one that it was given, and its energies count from that."]}}, "Al₂O₃": {"note": "These take the layer as given, though r²SCAN+rVV10 doesn't show it to stay at 250 or 350 °C.", "cell": "1.11 nm², with 207 atoms in the slab and its layer, 1×1 k-points and a cutoff of 540 eV", "whole_molecule": {"held_by": "no bond or hydrogen bond, going by distances", "shortest_distances_Å": {"its Ru to an inhibitor's H": 3.03}, "height_of_its_Ru_above_the_undisturbed_layer's_highest_heavy_atom_Å": 0.6, "bader_charge_of_the_bound_molecule_e": 0.02, "binding_energy_eV": {"r²SCAN+rVV10": -0.73, "rev-vdW-DF2": -0.67, "optB88-vdW": -0.99, "HSE06-D3(BJ)": -0.74, "ωB97M-V": -0.85, "spread": "0.32 eV (44%)"}, "vibrations": "estimated", "desorption": {"log10_prefactor_per_second_at_250_C": 18.2, "log10_rate_constant_per_second": {"r²SCAN+rVV10": [10.8, 12.3, "at once"], "rev-vdW-DF2": [11.6, 12.9, "at once"], "optB88-vdW": [7.8, 9.8, 11.1], "HSE06-D3(BJ)": [10.8, 12.2, "at once"], "ωB97M-V": [9.4, 11.1, 12.2], "spread": [3.8, 3.1, null]}}}, "fastest_reaction_by_r²SCAN+rVV10_at_250_C": {"equation": "[C₄H₉O₃P]H* + Ru(EtCp)₂ → [C₄H₉O₃P]Ru(EtCp)* + EtCpH, where the inhibitor's group is in square brackets", "doubts": ["Some of these results are doubtful; see the notes after them."], "sort": "an attack at the inhibitor's own O–H, with the precursor bonding to that group's free O", "lengths_at_its_top_Å": {"O–H, parting": 1.25, "H–C, forming": 1.38, "Ru–O, forming": 2.31}, "reaction_energy_with_the_by_product_in_the_gas_eV": {"r²SCAN+rVV10": 2.65, "rev-vdW-DF2": 2.6, "optB88-vdW": 2.23, "HSE06-D3(BJ)": 2.82, "ωB97M-V": 2.53, "spread": "0.59 eV (22%)"}, "vibrations": "estimated", "log10_prefactor_per_second_at_250_C": 12.7, "notes_on_the_results": {"doubts": ["Its saddle wasn't followed down to the reactants and the products.", "The search met a form of the layer that lies 0.35 eV below the one that it was given, and its energies count from that.", "Other bonds changed too, or an inhibitor was pushed up, and the energies include that."]}}, "notes_on_the_results": {"doubts": ["The search met a form of the layer that lies 0.35 eV below the one that it was given, and its energies count from that."]}}}, "precursor_on_a_layer_with_one_molecule_missing": {"Ru(0001)": {"not_searched": ["The clean face's reaction Ru(EtCp)₂ → Ru(EtCp)* + EtCp* wasn't searched here."], "whole_molecule": {"held_by": "no bond or hydrogen bond, going by distances", "shortest_distances_Å": {"its H to an inhibitor's H": 2.12}, "height_of_its_Ru_above_the_undisturbed_layer's_highest_heavy_atom_Å": 2.4, "bader_charge_of_the_bound_molecule_e": 0.01, "binding_energy_eV": {"r²SCAN+rVV10": -0.71, "rev-vdW-DF2": -0.67, "optB88-vdW": -0.95, "spread": "0.28 eV (39%)"}, "vibrations": "estimated", "desorption": {"log10_prefactor_per_second_at_250_C": 18.2, "log10_rate_constant_per_second": {"r²SCAN+rVV10": [11.1, 12.5, "at once"], "rev-vdW-DF2": [11.5, 12.8, "at once"], "optB88-vdW": [8.2, 10.2, 11.4], "spread": [3.3, 2.6, null]}}}, "fastest_reaction_by_r²SCAN+rVV10_at_250_C": {"equation": "Ru(EtCp)₂ → C₁₄H₁₇Ru* + H*, by C–H scission", "doubts": ["Some of these results are doubtful; see the notes after them."], "sort": "scission of one of its C–H bonds", "lengths_at_its_top_Å": {"C–H, parting": 1.73}, "reaction_energy_eV": {"r²SCAN+rVV10": 1.35, "rev-vdW-DF2": 1.61, "optB88-vdW": 1.23, "spread": "0.38 eV (28%)"}, "vibrations": "estimated", "log10_prefactor_per_second_at_250_C": 11.3, "notes_on_the_results": {"doubts": ["By r²SCAN+rVV10 at 250 °C its H could return within a second, so its rate holds only if that H is carried off.", "The search met a form of the layer that lies 0.59 eV below the one that it was given, and its energies count from that."]}}, "notes_on_the_results": {"doubts": ["The search met a form of the layer that lies 0.59 eV below the one that it was given, and its energies count from that."]}}, "Al₂O₃": {"note": "These take the layer as given, though r²SCAN+rVV10 doesn't show it to stay at 250 or 350 °C.", "cell": "1.11 nm², with 191 atoms in the slab and its layer, 1×1 k-points and a cutoff of 540 eV", "whole_molecule": {"held_by": "no bond or hydrogen bond, going by distances", "shortest_distances_Å": {"its C to an inhibitor's H": 2.38}, "height_of_its_Ru_above_the_undisturbed_layer's_highest_heavy_atom_Å": -0.4, "bader_charge_of_the_bound_molecule_e": 0.02, "binding_energy_eV": {"r²SCAN+rVV10": -0.85, "rev-vdW-DF2": -0.74, "optB88-vdW": -1.13, "HSE06-D3(BJ)": -0.81, "ωB97M-V": -1.03, "spread": "0.39 eV (46%)"}, "vibrations": "estimated", "desorption": {"log10_prefactor_per_second_at_250_C": 18.2, "log10_rate_constant_per_second": {"r²SCAN+rVV10": [9.4, 11.1, 12.2], "rev-vdW-DF2": [10.8, 12.2, "at once"], "optB88-vdW": [6.1, 8.4, 10.0], "HSE06-D3(BJ)": [9.9, 11.5, 12.6], "ωB97M-V": [7.3, 9.4, 10.8], "spread": [4.7, 3.8, null]}}}, "fastest_reaction_by_r²SCAN+rVV10_at_250_C": {"equation": "[C₄H₉O₃P]H* + Ru(EtCp)₂ → [C₄H₉O₃P]Ru(EtCp)* + EtCpH, where the inhibitor's group is in square brackets", "sort": "an attack at the inhibitor's own O–H, with the precursor bonding to that group's free O", "lengths_at_its_top_Å": {"O–H, parting": 1.28, "H–C, forming": 1.35, "Ru–O, forming": 2.21}, "reaction_energy_with_the_by_product_in_the_gas_eV": {"r²SCAN+rVV10": 1.41, "rev-vdW-DF2": 1.46, "optB88-vdW": 1.15, "HSE06-D3(BJ)": 1.55, "ωB97M-V": 1.41, "spread": "0.40 eV (28%)"}, "desorption_barrier_of_the_by_product_eV": {"r²SCAN+rVV10": 0.66, "rev-vdW-DF2": 0.66, "optB88-vdW": 0.81, "HSE06-D3(BJ)": 0.43, "ωB97M-V": 0.53, "spread": "0.38 eV (58%)"}, "vibrations": "estimated", "log10_prefactor_per_second_at_250_C": 12.8, "notes_on_the_results": {"doubts": ["The search met a form of the layer that lies 0.62 eV below the one that it was given, and its energies count from that."]}}, "notes_on_the_results": {"doubts": ["The search met a form of the layer that lies 0.47 eV below the one that it was given, and its energies count from that."]}}}, "comparison": {"about": "These are calculated steps on ideal slabs, and no forecast of whether or where a film grows, even where the methods agree. A rule that we built on such steps called 22 of 50 published cases of selective deposition rightly (44%), where always saying “no selectivity” gets 25. What follows comes from the same states as the rates above. The precursor's uptake is how often an empty site gains it for at least a second. Where the bound molecule stays that long, every collision is assumed to count, less any that a calculated saddle before that state turns back. Otherwise it's the collisions times the chance of its likeliest reaction that leaves its central atom there. It has a range where a product can fall back or carry that atom off, or where the whole molecule, if it ignored its neighbours, would fill most sites but leaves within a second, as the further step that uses that state up takes a second or no time. Where r²SCAN+rVV10 has a by-product leave within that second, its calculated exit is the further step, and gives no range. By our own criterion the inhibitor stays where a lone molecule takes the layer's form within 100 s at 100 Pa, and then can't return to the gas within a second. A form that loses an H to a metal, or an acidic one to a bare metallic nitride's N or a metal's adsorbed O (whose hop to the metal is assumed), stays instead unless it's over 0.2 eV uphill in free energy, with that H adsorbed or gone as H₂ at 0.1 Pa, and always where we lack the H's energy. The layer is then taken to be complete, unless heat removes one of its molecules, or takes one over the top of a scission on a metal (other than a β hydrogen's), within a second, which may only thin it, and the precursor then has no rate. Nor has it where a form that wouldn't last crosses such a top, or loses one of two fragments other than H, sooner than it returns to the gas. Otherwise, where no form stays the surface is taken to be clean, though a few molecules may still break there, and where only another form does, whose layer wasn't calculated, the precursor has no rate. A layer is full by our own cut-off on what a further molecule gains, and a missing molecule's site is as it was before the inhibitor came. Further bonds, cross-links and reactions of a molecule's leftover ligands are left out, and only a few sorts of loss were searched. A form that has given off a by-product is assumed not to return, though on a hydroxylated oxide it might, by taking a neighbouring OH's proton.", "the_inhibitor's_fate": {"Ru(0001)": {"note": "These leave out a possible way of decomposing, which wasn't searched.", "rev-vdW-DF2": ["stays", "stays", "thins or decomposes"], "optB88-vdW": ["stays", "stays", "thins or decomposes"]}, "Al₂O₃": {"r²SCAN+rVV10": ["stays", "thins or decomposes", "thins or decomposes"], "rev-vdW-DF2": ["thins or decomposes", "thins or decomposes", "thins or decomposes"], "optB88-vdW": ["stays", "thins or decomposes", "thins or decomposes"], "HSE06-D3(BJ)": ["stays", "thins or decomposes", "thins or decomposes"], "ωB97M-V": ["stays", "thins or decomposes", "thins or decomposes"]}}, "log10_of_the_precursor's_uptake_on_Ru(0001)_over_that_on_Al₂O₃": {"without the inhibitor": {"r²SCAN+rVV10": [17.6, 15.4, 13.9], "rev-vdW-DF2": [18.5, 16.1, 14.5], "optB88-vdW": ["0.0 to 14.1", 12.2, 11.2], "spread": [18.5, 3.9, 3.3]}}, "at_250_C": {"the inhibitor": "By r²SCAN+rVV10, on Ru(0001) the inhibitor stays, and on Al₂O₃ it thins or decomposes. On Ru(0001) the layer may decompose far sooner than calculated, by a scission that wasn't searched. On Ru(0001) no rate is given for the layer's loss by H₂. On Al₂O₃ heat removes a better-held molecule of the layer in very roughly 10^-3 s (BuPO₃H₂* → BuPO₃H₂, +1.9 eV), which may only thin it, as it's crowded. What that leaves can differ from the calculated gap. The film's own surface is like Ru(0001), so in this model further doses of the inhibitor would fare on the film as they do there.", "without the inhibitor": "By r²SCAN+rVV10, on Ru(0001) the precursor binds by 3.2 eV and stays, and is assumed to be taken up at every collision, which is an upper limit, as any barrier on its way in is left out. On Ru(0001) its bound state already has a bond far longer than in the gas, and so is partly reacted. On Al₂O₃ the precursor is taken up by reacting (O–H* + Ru(EtCp)₂ → O–Ru(EtCp)* + EtCpH), at under 10^-10 s⁻¹. Its calculated uptake is at least tenfold faster on Ru(0001) by all 3 methods."}}, "run_times": {"about": "Measured hours of all the calculations that this pair draws on, most of which other records share. A card is a GPU.", "programs": ["dft", "dft", "PET-MAD-S 1.6.0", "dft-python", "simple-dftd3 1.7"], "r²SCAN+rVV10": {"core_hours": 2721.2, "card_hours": 0.26}, "rev-vdW-DF2": {"core_hours": 322.06}, "optB88-vdW": {"core_hours": 307.69}, "HSE06-D3(BJ)": {"core_hours": 26.4, "card_hours": 0.19}, "ωB97M-V": {"core_hours": 180.5, "card_hours": 0.34}, "searches, and other runs": {"core_hours": 1524.1, "card_hours": 0.38}}}